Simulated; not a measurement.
{"molecule": "tmeda", "what": "The cross section and rate for the ionisation of tetramethylethylenediamine by electrons, with its polarisability, in the gas", "formula": "C6H16N2", "smiles": "CN(C)CCN(C)C", "about": "Each species is calculated as one molecule in vacuum, in its lowest form found. Molecules are chosen to fill series, and some have never been made.", "method": {"structure": "The lowest form found of the neutral, a singlet, from starts that the learned potential OrbMol-v2 proposed. It was relaxed in ωB97X-D3(BJ), in PySCF.", "cross_section": "The binary-encounter-Bethe (BEB) model of Kim and Rudd (Phys. Rev. A 50, 3954), a formula with no fitted constant, on the binding and kinetic energies of Hartree–Fock orbitals from PySCF 2.15.1. Those are in def2-TZVP. The level with the largest share (99%) of the orbital that ωB97X-D3(BJ)'s ion lacks is moved to ωB97M-V's vertical ionisation energy, as is any that lies above that, and the others keep Hartree–Fock's energies, which are often too deep. The rates depend strongly on those levels, so they're rougher than the peak. It's the total over all the ions that a collision gives, but leaves out excitation followed by autoionisation. Orbitals of like energies are listed together.", "on_G₀W₀'s_levels": "The same sum, on ωB97X-D3(BJ)'s orbitals in that basis, with their binding energies from PySCF's G₀W₀ (density-fitted, by analytic continuation), and with no level moved. Each estimates a band of the photoelectron spectrum, without spin–orbit coupling, though beyond about 20 eV a real band often breaks up into satellites. Levels that DFT puts deeper than 40 eV only keep DFT's energies, and are marked so. A level's make-up is Löwdin's, in the free atoms' orbitals.", "dipole_and_polarisability": "ωB97M-V without its VV10 term, in PySCF, with all electrons in x2c-TZVPPall and diffuse functions. The polarisability is the electronic part alone, from the dipole in small static fields."}, "checks_against_measurements": ["On 13 measured peak cross sections of main-group molecules (etchants, CO2 and halides of Si, Ga, Ge and Sn), BEB on Hartree–Fock's levels is off by a mean of 1.54 Å² (20.6%), and it misses the limits that were set beforehand (20% in values, 50% in their differences, and 85% of those with the right sign). Its mean signed error is -9.8%, and its largest is 3.71 Å². Its differences between related molecules are 38% off, and 10 of the 11 that are clearly not zero have the right sign. On those 13, BEB on G₀W₀'s levels is off by 22.7%, and misses the limits too. On 7 more (alcohols, oxides of nitrogen and C2H2), which are too few to judge, the two are off by 12.5% and 20.6%, or 16.1% and 19.5% with a rough value for SiMe4.", "The rates, and the cross sections away from the peak, aren't checked.", "On 240 measured photoelectron bands up to 20 eV, of 50 small closed-shell molecules with no metal (matched in order), G₀W₀ is off by a mean of 0.24 eV (1.6%) and at most 1.0 eV, which passes the limit of 3% that was set beforehand. On 58 measured first bands of closed shells, many with heavy atoms, G₀W₀ is off by a mean of 0.15 eV (1.3%) and at most 0.5 eV, which passes the limit of 3% that was set beforehand. Radicals' aren't checked.", "On 16 measured polarisabilities (of hydrides, halides, three metallocenes and OsO4), ωB97M-V is off by a mean of 0.31 Å³ (3.6%), which passes the limit of 6% that was set beforehand, as do its trends. Its mean signed error is -2.2%, and its largest is 0.93 Å³. Its differences between related molecules are 11% off, and 23 of the 23 that are clearly not zero have the right sign."], "vertical_ionisation_energy_eV": {"ωB97M-V": 8.14, "PBE0-D3(BJ)": 7.7, "r²SCAN-D4": 7.43, "B2GP-PLYP-D3(BJ)": 7.9, "CCSD(T)": 8.16}, "Hartree–Fock_orbitals_[binding_eV,kinetic_eV,electrons]": [[9.4, 43.9, 2, "moved to the ionisation energy"], [9.6, 42.9, 2], [12.9, 36.7, 4], [13.5, 37.2, 2], [13.7, 31.6, 4], [14.5, 28.9, 6], [14.9, 29.8, 2], [15.8, 33.0, 2], [16.6, 30.3, 4], [17.2, 30.8, 2], [17.9, 27.2, 4], [20.6, 37.5, 2], [22.3, 38.3, 2], [24.3, 38.4, 2], [25.7, 36.6, 4], [27.3, 38.2, 2], [32.9, 47.4, 2], [33.6, 44.9, 2], [305.9, 436.0, 12], [422.9, 601.9, 4]], "BEB_cross_section_Å²": {"10 eV": 0.383, "12 eV": 0.978, "15 eV": 2.36, "20 eV": 6.55, "30 eV": 13.3, "50 eV": 19.1, "70 eV": 20.5, "100 eV": 20.1, "200 eV": 16.1, "500 eV": 9.48, "1000 eV": 5.76}, "its_peak": {"eV": 77, "Å²": 20.6}, "BEB_rate_coefficient_for_Maxwellian_electrons_m³_per_s": {"kT = 2 eV": {"value": 5.6e-16, "with_the_methods'_highest_and_lowest_ionisation_energies": [5.5e-16, 7.7e-16]}, "kT = 3 eV": {"value": 3.9e-15, "with_the_methods'_highest_and_lowest_ionisation_energies": [3.9e-15, 4.7e-15]}, "kT = 5 eV": {"value": 2.5e-14, "with_the_methods'_highest_and_lowest_ionisation_energies": [2.5e-14, 2.7e-14]}, "kT = 10 eV": {"value": 1.3e-13, "with_the_methods'_highest_and_lowest_ionisation_energies": [1.3e-13, 1.4e-13]}}, "on_G₀W₀'s_levels": {"G₀W₀_levels_[binding_eV,kinetic_eV,electrons,make-up]": [[8.4, 45.1, 2, "68% N 2p, 22% H 1s"], [8.5, 43.9, 2, "65% N 2p, 23% H 1s"], [12.1, 37.3, 4, "57% C 2p, 29% H 1s"], [12.7, 37.4, 2, "50% C 2p, 27% H 1s"], [13.0, 32.2, 4, "55% C 2p, 37% H 1s"], [13.7, 29.7, 6, "58% C 2p, 35% H 1s"], [14.0, 30.5, 2, "56% C 2p, 33% H 1s"], [14.8, 34.3, 2, "48% C 2p, 25% H 1s"], [15.4, 30.2, 4, "52% C 2p, 25% H 1s"], [15.9, 31.5, 2, "56% C 2p, 21% N 2p"], [16.5, 27.9, 4, "54% C 2p, 22% H 1s"], [18.6, 38.5, 2, "33% H 1s, 30% C 2p"], [19.9, 39.2, 2, "32% H 1s, 28% C 2p"], [21.6, 39.6, 2, "39% C 2s, 28% H 1s"], [22.8, 37.6, 4, "46% C 2s, 30% H 1s"], [23.9, 39.2, 2, "50% C 2s, 20% H 1s"], [28.1, 48.1, 2, "43% N 2s, 25% C 2s"], [28.7, 45.5, 2, "39% N 2s, 32% C 2s"], [279.9, 435.5, 12, "99% C 1s", "DFT's"], [391.8, 601.4, 4, "100% N 1s", "DFT's"]], "BEB_cross_section_Å²": {"10 eV": 0.504, "12 eV": 1.14, "15 eV": 3.15, "20 eV": 8.12, "30 eV": 15.6, "50 eV": 21.8, "70 eV": 23.0, "100 eV": 22.4, "200 eV": 17.7, "500 eV": 10.4, "1000 eV": 6.27}, "its_peak": {"eV": 74, "Å²": 23.1}, "BEB_rate_coefficient_for_Maxwellian_electrons_m³_per_s": {"kT = 2 eV": 7e-16, "kT = 3 eV": 4.9e-15, "kT = 5 eV": 3e-14, "kT = 10 eV": 1.6e-13}, "agreement": "Its first level, at 8.36 eV, is 3% above ωB97M-V's vertical ionisation energy. Its peak is 12% above that on Hartree–Fock's levels, and its rate at kT = 3 eV is 25% above theirs."}, "in_ωB97M-V": {"dipole_moment_D": 0.63, "mean_polarisability_Å³": 14.6}, "atoms_in_ωB97X-D3(BJ)_Å": "C 0.000 0.000 0.000; N 1.232 0.507 0.574; C 0.984 1.256 1.793; C 1.985 1.261 -0.417; C 3.309 1.835 0.084; N 4.134 0.902 0.837; C 5.360 1.543 1.273; C 4.402 -0.331 0.118; H -0.522 -0.635 0.733; H -0.697 0.810 -0.313; H 0.224 -0.615 -0.886; H 0.395 0.636 2.486; H 0.419 2.199 1.612; H 1.936 1.497 2.286; H 2.169 0.591 -1.273; H 1.391 2.116 -0.817; H 3.117 2.705 0.733; H 3.850 2.229 -0.808; H 5.125 2.439 1.868; H 6.009 1.857 0.424; H 5.938 0.854 1.908; H 3.463 -0.870 -0.067; H 5.045 -0.978 0.734; H 4.920 -0.159 -0.853", "run_times": ["ωB97X-D3(BJ) relaxations of a neutral species, with its vibrations, and its single points in four functionals and with spin–orbit coupling, and its ions at that structure, its Hartree–Fock orbitals and its dipole in small fields, in PySCF (24 atoms): 920 s on 8 vCPUs (AMD EPYC).", "ωB97X-D3(BJ) single points of a neutral and its cation, with the neutral's Hartree–Fock orbitals and G0W0 levels, in PySCF (24 atoms): 95 s on 8 vCPUs (Intel Xeon)."]}